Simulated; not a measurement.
{"formula": "Ca2SnGe2", "space_group": "P4/mbm", "property": "relaxed structure and formation energy", "method": {"name": "r²SCAN", "program": "dft", "known_error": "On alloys and other crystals with few anions or none in our tests, it missed measured formation enthalpies by 0.05 eV per atom and volumes by 1.5% on average."}, "notes": ["A learned potential took the relaxation's first steps, and DFT finished it. No distortion of lower symmetry was looked for, except any that an order of spins or orbitals brings, so the crystal may be unstable against one.", "The values with spin–orbit coupling rest on a further run, with no atom moved. All the others leave it out.", "The hull is built from a list of measured and predicted phases of these elements, in the same method. Most of those were relaxed by a learned potential and then loosely by DFT, which in a few left the potential's cell as it was.", "The states at the Fermi level are averaged over about 0.1 eV.", "The formation energy is relative to fcc Ca, grey Sn and diamond Ge.", "Our list of phases has no other structure of this formula, so none was compared.", "r²SCAN puts grey tin, the reference for Sn, about 0.1 eV per atom too far below white tin, the metal (against the real difference in Mehl et al., arXiv:2010.07168). So a metal's formation energy can be about 0.1 eV too high for each Sn atom, as our fit to measured intermetallics also finds, with a wide scatter. That changes its energy above the hull only where elemental Sn is a competing phase."], "values": {"formation_energy_eV_per_atom": -0.617, "energy_above_hull_meV_per_atom": 19, "cohesive_energy_eV_per_atom": 3.65, "band_gap_eV": 0.0, "states_at_fermi_level_per_eV_per_atom": 0.39, "unenhanced_sommerfeld_coefficient_mJ_per_K2_per_mol_of_atoms": 0.91, "density_g_per_cm3": 4.66, "volume_Å3_per_atom": 24.51, "magnetic_order": "none", "formation_energy_with_spin_orbit_eV_per_atom": -0.617, "band_gap_with_spin_orbit_eV": 0.0, "states_at_fermi_level_with_spin_orbit_per_eV_per_atom": 0.39, "dimensions_of_bonding": 3, "is_polar": false, "nearest_neighbours_Å": {"Ge–Ge": 2.5, "Sn–Ge": 2.96, "Ca–Ge": 3.09}, "neighbours": {"Ca": "6 Ge (2 at 3.09 and 4 at 3.16 Å), 4 Sn at 3.52 Å and 1 Ca at 3.72 Å", "Sn": "4 Ge at 2.96 Å and 8 Ca at 3.52 Å", "Ge": "1 Ge at 2.50 Å, 2 Sn at 2.96 Å and 6 Ca (2 at 3.09 and 4 at 3.16 Å)"}, "lowest_mixture_of_other_formulas": [{"formula": "CaGe2", "space_group": "R-3m", "share_of_atoms": 0.6, "formation_energy_eV_per_atom": -0.56, "structure_is_from": "the Materials Project"}, {"formula": "CaSn", "space_group": "Cmcm", "share_of_atoms": 0.4, "formation_energy_eV_per_atom": -0.75, "structure_is_from": "the Materials Project"}], "energy_above_that_mixture_meV_per_atom": 19}, "structure": {"cell": {"a": 7.415, "c": 4.457}, "sites": [["Ca", "4g", 0.1772, 0.6772, 0], ["Sn", "2b", 0, 0, 0.5], ["Ge", "4h", 0.381, 0.881, 0.5]], "relaxed_in": "r²SCAN", "before_relaxation": {"source": "a calculated one from the Materials Project", "space_group": "P4/mbm", "cell": {"a": 7.412, "c": 4.474}, "sites": [["Ca", "4g", 0.1772, 0.6772, 0], ["Sn", "2b", 0, 0, 0.5], ["Ge", "4h", 0.3817, 0.8817, 0.5]]}}, "notes_on_the_results": {"notes": ["The relaxed crystal is itself among the listed phases, one from the Materials Project, and the Materials Project or the COD lists a sample in its space group.", "No moments survive from a start with parallel spins."]}, "run_times": {"relaxation_and_ground_state": ["r²SCAN single point, 4 runs (10 atoms): from 6 s (128 k-points, light settings) to 13 s (128 k-points, spin-polarised, light settings) on 4 vCPUs (AMD EPYC), summing to 42 s.", "r²SCAN relaxation (10 atoms, 160 k-points, 4 steps): 22 s on 16 vCPUs (Intel Xeon).", "r²SCAN single point with band energies (10 atoms, 180 k-points, bands at 118 k-points): 18 s on 16 vCPUs (Intel Xeon).", "r²SCAN single point with density of states (10 atoms, 108 k-points, 864-point k-mesh for the density of states): 20 s on 4 vCPUs (AMD EPYC).", "r²SCAN+SOC single point with density of states (10 atoms, 108 k-points, 864-point k-mesh for the density of states): 1.9 min on 16 vCPUs (Intel Xeon).", "Together these used 44 vCPU-minutes."]}}